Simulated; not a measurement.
{"material": "amorphous SiO₂/largely crystalline HfO₂ with an oxide layer of 75% Ge and 25% Mg", "family": "dipole layers between amorphous silica and largely crystalline hafnia", "design": {"dopant": "Mg", "codopant": "Ge", "share": 75}, "added_cations_1e14_per_cm2": {"Ge": 5.44, "Mg": 1.81}, "method": "Learned potentials made this structure. NEP89 quenched the two films, and PET-MAD relaxed them, and then, with every mass set to 25 u, melted the middle of the stack at 5000 K, held it at 3200 K for 4.5 ps, cooled it to 1400 K in 9 ps and then to 100 K, and relaxed it. r²SCAN at 500 eV (PAW, Γ point, dipole correction) then relaxed it for up to 12 steps, towards 0.12 eV/Å. Atoms tagged 0 stayed where the potentials put them, and those tagged 2 moved as one body. The undoped stacks' and crystalline oxides' values were calculated beforehand in the DFT code, with the same PAW files. A threshold shift is the vacuum step of a blank, which is the same stack with a layer of HfO₂, less this stack's.", "check_against_measurements": "This method missed its check: for six elements, differences between mean shifts were 0.32 V off, where 0.25 was allowed and predicting no change gives 0.44. That supports a large change's direction, and not its size. The other quantities are unchecked. No measured shift was compared for Ge.", "limits": "There is no silicon channel, gate metal or fixed charge, and the layer was put at the interface by hand. The potentials have no explicit long-range electrostatics. PET-MAD's energies favour large dipoles more than r²SCAN's do, so it probably exaggerates differences between layers. The slab's free faces can set its gap. The melt's height is fixed by an assumed volume for each oxide, which the added thickness mostly repeats.", "note": "This is one small glass. Its step scatters from glass to glass by 0.6 to 1.2 V, depending on the layer, so only the mean of many is a prediction. A state's shares are as the DFT code divides it among the atoms, and another division would give other shares.", "zero_of_the_shifts": "The blank only adds HfO₂ to HfO₂, which should shift nothing, yet its vacuum step lies 0.26 ± 0.05 V from that of the stack with no layer, for an unknown cause. So the zero of these shifts is unsure by about that much, and those from the blank were mostly more negative than the measured ones. This layer's mean shift is negative from the blank and positive from the stack with no layer, so the calculation doesn't show which way it moves a threshold.", "threshold_shift_of_all_cells_V": {"mean": -0.193, "standard_error": 0.07, "cells": 127, "mean_from_the_stack_with_no_layer": 0.063}, "r2SCAN": {"vacuum_step_hafnia_less_silica_eV": -0.816, "slab_gap_eV": 3.33, "highest_filled_state_shares": {"O": 0.95, "Si": 0.0, "Hf": 0.05, "Ge": 0.0, "Mg": 0.0}, "lowest_empty_state_shares": {"O": 0.53, "Si": 0.02, "Hf": 0.21, "Ge": 0.23, "Mg": 0.01}, "threshold_shift_V": -0.645, "largest_force_left_eV_per_angstrom": 0.033, "dopants": {"Ge": {"effective_coordination_number": 3.97, "oxygen_bond_angstrom": 1.761, "share_of_its_oxygens_on_Si": 0.32, "share_of_its_oxygens_on_Hf": 0.64}, "Mg": {"effective_coordination_number": 4.94, "oxygen_bond_angstrom": 2.038, "share_of_its_oxygens_on_Si": 0.38, "share_of_its_oxygens_on_Hf": 0.5}}, "Si_O_Si_bridges": 41, "oxygens_on_one_Si": 14, "O_O_bonds": 0}, "structure_from_the_learned_potentials": {"cell_angstrom": [10.5, 10.5, 29.0], "elements": "O Si O O O O O O O O O O O Si Si Si O O Si Si O O O O Si Si O Si Si O Si O Si O O O O Si O Si Si O O O Si O O O O O Si O O O O O O O Si O Si O Si O O Si Si Si Si O O O Hf O O Hf Hf O O O O O O O O O O O O Hf O O O Hf O Hf O O O O O O Hf O Hf O O Hf Hf Hf O O Hf O O O Hf Hf O O O O Hf O Hf Hf O Hf O Hf O Hf O O Hf Hf O O O Hf O O O Hf O O O O Ge Ge Mg O Mg Ge O O Ge O O O O Ge Ge O O O", "tags": "0110011100010000110011011111000110010011100000101001011000011110001100111112112222211121222111121121222111221121222211221121212211222112221112121111111111111111111111", "positions_angstrom": [[9.02, 7.674, 6.118], [8.653, 7.889, 12.226], [3.577, 7.428, 10.561], [6.569, 7.898, 8.728], [5.704, 0.952, 7.77], [7.62, 8.919, 12.972], [5.655, 8.608, 11.368], [1.947, 9.45, 9.816], [7.184, 9.766, 6.18], [5.627, 4.313, 5.552], [6.888, 3.154, 7.437], [2.341, 3.644, 11.994], [9.786, 10.264, 6.078], [10.114, 6.482, 6.456], [3.222, 9.884, 6.398], [6.782, 3.162, 5.809], [3.275, 5.211, 15.518], [0.356, 7.255, 16.153], [4.653, 4.762, 6.818], [9.652, 3.538, 6.093], [5.749, 6.084, 10.454], [1.088, 7.211, 10.803], [3.261, 10.345, 7.95], [5.88, 2.295, 9.853], [4.931, 7.144, 11.365], [2.219, 7.838, 9.809], [2.426, 1.609, 10.031], [8.271, 9.85, 17.041], [9.175, 4.836, 8.715], [6.327, 1.685, 5.318], [5.993, 0.391, 6.246], [6.961, 10.271, 9.752], [6.159, 9.584, 12.554], [0.166, 2.249, 5.951], [3.303, 5.57, 6.393], [8.413, 3.637, 12.487], [5.41, 5.811, 7.784], [2.508, 6.942, 6.81], [2.261, 8.604, 12.832], [9.081, 4.995, 13.082], [7.686, 8.894, 9.385], [2.224, 7.022, 8.403], [3.272, 8.268, 6.318], [9.987, 6.098, 8.048], [8.67, 9.215, 6.609], [1.891, 0.118, 5.777], [8.495, 8.195, 10.64], [4.352, 3.371, 7.654], [8.349, 1.713, 10.588], [10.084, 5.055, 5.646], [0.534, 0.724, 6.481], [9.767, 4.202, 10.072], [1.067, 7.062, 6.099], [0.354, 2.029, 11.673], [9.34, 5.042, 14.656], [8.748, 9.251, 8.23], [8.274, 3.358, 5.237], [9.363, 3.619, 7.676], [5.638, 2.512, 8.243], [8.183, 6.313, 12.575], [6.842, 1.148, 10.566], [6.291, 0.632, 12.03], [1.196, 7.489, 12.39], [4.597, 10.316, 5.678], [0.81, 0.624, 8.11], [6.348, 6.304, 8.984], [1.997, 2.07, 11.565], [1.493, 4.562, 13.04], [2.168, 0.381, 9.0], [7.698, 5.417, 8.979], [10.174, 7.909, 12.809], [1.951, 6.157, 13.16], [8.845, 7.82, 19.684], [1.868, 9.576, 17.665], [7.273, 8.692, 20.19], [1.933, 0.859, 23.33], [1.506, 10.132, 19.667], [0.386, 3.721, 20.011], [3.682, 7.258, 23.762], [3.682, 10.065, 23.703], [7.181, 10.067, 23.71], [7.184, 2.008, 23.761], [3.682, 4.815, 23.708], [5.163, 1.255, 18.333], [7.043, 3.522, 19.915], [6.77, 4.621, 14.882], [8.922, 4.862, 21.754], [2.907, 8.218, 15.431], [8.931, 7.583, 21.947], [8.932, 0.861, 23.333], [5.431, 10.11, 21.749], [3.652, 3.975, 19.992], [5.314, 5.273, 17.861], [3.544, 1.181, 17.325], [0.148, 8.719, 20.11], [1.933, 6.11, 23.335], [9.659, 10.275, 16.319], [3.944, 6.436, 19.94], [8.921, 10.111, 21.749], [10.43, 0.826, 19.464], [7.18, 4.818, 23.716], [5.431, 4.862, 21.754], [5.434, 0.86, 23.334], [9.271, 2.231, 15.151], [5.632, 5.214, 19.755], [3.334, 9.069, 20.041], [3.682, 2.006, 23.76], [0.183, 3.446, 22.235], [0.514, 2.355, 18.517], [5.229, 8.813, 15.871], [1.93, 4.857, 21.752], [3.748, 2.941, 16.336], [3.684, 8.696, 22.232], [1.933, 2.331, 21.943], [5.432, 7.583, 21.949], [1.93, 10.106, 21.747], [2.864, 10.148, 13.921], [9.007, 4.733, 19.379], [0.18, 10.065, 23.7], [0.183, 7.258, 23.76], [2.352, 1.414, 18.911], [6.945, 9.732, 16.142], [0.183, 8.695, 22.231], [1.191, 1.994, 16.528], [7.182, 3.451, 22.238], [6.946, 2.01, 18.474], [7.184, 7.259, 23.763], [3.683, 3.447, 22.234], [8.802, 5.46, 17.243], [8.375, 3.819, 15.961], [0.184, 2.006, 23.76], [8.931, 6.112, 23.338], [5.435, 2.333, 21.949], [10.31, 6.168, 19.482], [5.178, 4.652, 16.079], [5.433, 6.111, 23.339], [8.932, 2.335, 21.947], [0.181, 4.816, 23.706], [3.904, 0.023, 15.749], [2.122, 5.156, 19.594], [2.401, 6.986, 18.092], [1.932, 7.58, 21.945], [1.648, 4.228, 17.72], [7.182, 8.7, 22.235], [1.076, 0.194, 14.493], [1.388, 3.776, 14.475], [5.283, 6.835, 15.442], [4.927, 6.566, 12.857], [9.41, 2.922, 11.204], [2.216, 3.874, 16.048], [3.551, 6.725, 14.267], [6.638, 3.081, 16.842], [6.678, 6.456, 14.069], [0.001, 1.072, 15.499], [5.073, 9.473, 13.77], [8.034, 7.403, 15.16], [9.12, 6.986, 16.361], [7.512, 6.091, 19.653], [9.082, 3.074, 18.009], [0.05, 4.897, 12.396], [8.718, 8.318, 17.645], [3.779, 7.852, 18.917], [1.77, 8.064, 16.767], [7.969, 0.373, 18.236], [4.892, 8.462, 17.784], [2.799, 1.091, 12.567]]}, "structure_after_r2SCAN": {"cell_angstrom": [10.5, 10.5, 29.0], "elements": "O Si O O O O O O O O O O O Si Si Si O O Si Si O O O O Si Si O Si Si O Si O Si O O O O Si O Si Si O O O Si O O O O O Si O O O O O O O Si O Si O Si O O Si Si Si Si O O O Hf O O Hf Hf O O O O O O O O O O O O Hf O O O Hf O Hf O O O O O O Hf O Hf O O Hf Hf Hf O O Hf O O O Hf Hf O O O O Hf O Hf Hf O Hf O Hf O Hf O O Hf Hf O O O Hf O O O Hf O O O O Ge Ge Mg O Mg Ge O O Ge O O O O Ge Ge O O O", "tags": "0110011100010000110011011111000110010011100000101001011000011110001100111112112222211121222111121121222111221121222211221121212211222112221112121111111111111111111111", "positions_angstrom": [[9.02, 7.674, 6.118], [8.481, 7.97, 12.242], [3.398, 7.286, 10.638], [6.569, 7.898, 8.728], [5.704, 0.952, 7.77], [7.342, 8.938, 12.917], [5.381, 8.72, 11.29], [1.987, 9.464, 9.823], [7.184, 9.766, 6.18], [5.627, 4.313, 5.552], [6.888, 3.154, 7.437], [2.19, 3.83, 11.9], [9.786, 10.264, 6.078], [10.114, 6.482, 6.456], [3.222, 9.884, 6.398], [6.782, 3.162, 5.809], [3.048, 5.592, 15.544], [0.126, 7.708, 16.222], [4.653, 4.762, 6.818], [9.652, 3.538, 6.093], [5.71, 6.161, 10.455], [0.907, 7.368, 10.774], [3.261, 10.345, 7.95], [5.851, 2.33, 9.844], [4.819, 7.18, 11.357], [2.14, 7.837, 9.813], [2.355, 1.655, 10.009], [8.028, 10.282, 16.99], [9.175, 4.836, 8.715], [6.327, 1.685, 5.318], [5.993, 0.391, 6.246], [6.949, 10.307, 9.749], [5.911, 9.66, 12.494], [0.166, 2.249, 5.951], [3.303, 5.57, 6.393], [8.315, 3.734, 12.498], [5.41, 5.811, 7.784], [2.508, 6.942, 6.81], [2.034, 8.839, 12.832], [8.939, 5.113, 13.104], [7.659, 8.925, 9.372], [2.224, 7.022, 8.403], [3.272, 8.268, 6.318], [9.987, 6.098, 8.048], [8.67, 9.215, 6.609], [1.891, 0.118, 5.777], [8.411, 8.243, 10.65], [4.352, 3.371, 7.654], [8.288, 1.748, 10.66], [10.084, 5.055, 5.646], [0.534, 0.724, 6.481], [9.751, 4.214, 10.076], [1.067, 7.062, 6.099], [0.278, 2.119, 11.675], [9.171, 5.219, 14.672], [8.748, 9.251, 8.23], [8.274, 3.358, 5.237], [9.363, 3.619, 7.676], [5.638, 2.512, 8.243], [8.024, 6.407, 12.588], [6.789, 1.178, 10.569], [6.147, 0.692, 11.992], [1.024, 7.684, 12.36], [4.597, 10.316, 5.678], [0.81, 0.624, 8.11], [6.348, 6.304, 8.984], [1.907, 2.23, 11.51], [1.378, 4.761, 12.975], [2.168, 0.381, 9.0], [7.698, 5.417, 8.979], [9.999, 8.053, 12.815], [1.818, 6.362, 13.097], [8.512, 8.373, 19.727], [1.667, 10.113, 17.63], [6.949, 9.284, 20.188], [1.6, 1.493, 23.342], [1.209, 10.68, 19.686], [0.098, 4.302, 20.018], [3.349, 7.892, 23.774], [3.349, 10.698, 23.715], [6.848, 10.7, 23.722], [6.851, 2.642, 23.773], [3.35, 5.449, 23.72], [4.895, 1.63, 18.324], [6.712, 4.056, 19.933], [6.549, 4.966, 14.956], [8.59, 5.496, 21.766], [2.661, 8.597, 15.43], [8.598, 8.217, 21.959], [8.599, 1.495, 23.345], [5.098, 10.744, 21.761], [3.308, 4.534, 20.02], [5.001, 5.763, 17.869], [3.263, 1.498, 17.328], [-0.179, 9.299, 20.11], [1.6, 6.743, 23.347], [9.462, 10.597, 16.297], [3.689, 6.994, 19.97], [8.588, 10.744, 21.761], [10.159, 1.402, 19.536], [6.847, 5.451, 23.728], [5.098, 5.495, 21.766], [5.101, 1.494, 23.346], [8.97, 2.544, 15.255], [5.352, 5.75, 19.755], [3.045, 9.64, 20.048], [3.349, 2.64, 23.772], [-0.15, 4.08, 22.247], [0.262, 2.898, 18.552], [5.004, 9.196, 15.847], [1.597, 5.491, 21.764], [3.493, 3.305, 16.418], [3.351, 9.329, 22.244], [1.6, 2.965, 21.955], [5.1, 8.216, 21.961], [1.597, 10.74, 21.76], [2.623, 10.419, 13.93], [8.711, 5.274, 19.378], [-0.153, 10.699, 23.712], [-0.15, 7.892, 23.772], [2.085, 1.914, 18.905], [6.736, 10.099, 16.058], [-0.15, 9.328, 22.243], [0.913, 2.421, 16.563], [6.85, 4.085, 22.25], [6.644, 2.432, 18.568], [6.851, 7.893, 23.775], [3.35, 4.08, 22.246], [8.562, 5.897, 17.262], [8.128, 4.18, 16.045], [-0.149, 2.64, 23.772], [8.598, 6.746, 23.35], [5.102, 2.967, 21.961], [9.987, 6.722, 19.475], [4.936, 5.016, 16.133], [5.101, 6.744, 23.351], [8.6, 2.968, 21.959], [-0.152, 5.45, 23.718], [3.704, 0.42, 15.672], [1.814, 5.718, 19.591], [2.117, 7.532, 18.156], [1.6, 8.214, 21.957], [1.37, 4.72, 17.698], [6.849, 9.334, 22.247], [0.883, 0.611, 14.508], [1.318, 4.005, 14.421], [5.079, 7.226, 15.448], [4.821, 6.706, 12.884], [9.321, 2.995, 11.245], [1.989, 4.251, 16.062], [3.373, 7.064, 14.248], [6.352, 3.51, 16.964], [6.513, 6.759, 14.109], [-0.223, 1.449, 15.529], [4.825, 9.633, 13.717], [7.916, 7.708, 15.104], [8.898, 7.434, 16.421], [7.204, 6.64, 19.642], [8.806, 3.545, 18.078], [-0.1, 5.06, 12.4], [8.412, 8.76, 17.654], [3.514, 8.402, 18.956], [1.532, 8.554, 16.78], [7.721, 0.859, 18.132], [4.584, 8.991, 17.77], [2.722, 1.314, 12.551]]}, "run_times": ["melt and quench of 2 cells with the learned potential PET-MAD, 64 runs (166 atoms): 1,960 to 6,501 s each on 4 vCPUs (AMD EPYC, Intel Xeon).", "r²SCAN relaxation, 128 runs (166 atoms): 92 to 930 s each on 16 vCPUs (AMD EPYC, Intel Xeon).", "HSE06 single point, 4 runs (166 atoms): 463 to 975 s each on 16 vCPUs (AMD EPYC, Intel Xeon)."]}